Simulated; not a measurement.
{"formula": "Pt4CuAl3", "space_group": "I4/mmm", "property": "Bader charges", "method": {"name": "r²SCAN, with Bader's analysis of the density", "program": "our DFT code", "known_error": "In our tests on over 100 crystals, our DFT code's and VASP's mean charges of an element differed by 0.01 e in the median, and by about 0.3 e at most, in perchlorates, where our DFT code's match a calculation with all the electrons."}, "notes": ["Sites are numbered by element in the order of the structure's list, and are given only where an element's atoms differ by 0.05 e or more.", "A Bader charge is not an oxidation state: in a salt it's usually smaller, and in an alloy it also counts how the atoms share the space.", "Our own script averages the atoms' charges, and gives any maximum of the density on a bond between two like atoms of a non-metal or metalloid to those atoms.", "Electrons between the atoms, as in an electride, count as an atom's unless the density has a maximum there.", "The values leave out spin–orbit coupling."], "structure": {"cell": {"a": 3.985, "c": 14.152}, "sites": [["Pt", "8g", 0, 0.5, 0.1284], ["Cu", "2a", 0, 0, 0], ["Al", "2b", 0, 0, 0.5], ["Al", "4e", 0, 0, 0.2471]], "relaxed_in": "r²SCAN", "starting_structure": "a calculated one from the Alexandria database"}, "values": {"mean_charges_e": {"Pt": -1.68, "Cu": 0.24, "Al": 2.15}, "charges_of_unlike_sites_e": {"Al1": 2.05, "Al2": 2.21}, "mean_basin_volumes_Å3": {"Pt": 21.6, "Cu": 10.9, "Al": 5.0}}, "ground_state": {"method": "r²SCAN", "program": "our DFT code", "energy_above_hull_meV_per_atom": 31, "magnetic_order": "none"}, "run_times": {"this_property": ["Our DFT code, r²SCAN single point with Bader charges (8 atoms, 800 k-points): 12 s on 4 vCPUs (AMD EPYC)."]}}